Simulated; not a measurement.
{"formula": "C16H18Cl2N2OZn", "space_group": "P-1", "property": "spin–orbit splittings at the band edges", "method": {"name": "r²SCAN with spin–orbit coupling", "program": "dft", "known_error": "In our tests on 11 semiconductors with no atom heavier than tellurium, r²SCAN's split-off energies were typically 5% under the measured ones (in Carrier and Wei, arXiv:cond-mat/0403409), while its gaps are usually too narrow, and its spin splittings have had only one test against measurement (Sakano et al., arXiv:1205.3005)."}, "notes": ["The bands, and so the gap, were made self-consistent with spin–orbit coupling, with no atom moved.", "The crystal has an inversion, which with time reversal keeps every level twofold, so no band's spins are split.", "Coordinates of k are in the reciprocal axes of the conventional cell."], "caution": "The crystal's structure or ground state is in some doubt; see the notes after the results.", "values": {"r²SCAN_gap_without_the_coupling_eV": 1.89, "r²SCAN_gap_with_the_coupling_eV": 1.89, "valence_top_at": "Γ", "conduction_bottom_at": "zone-boundary point k = (0.5, 0, 0)", "valence_spin_splitting_meV": 0, "valence_spin_splitting_coefficient_α_eV_Å": 0, "conduction_spin_splitting_meV": 0, "conduction_spin_splitting_coefficient_α_eV_Å": 0}, "structure": {"cell": {"a": 8.134, "b": 7.866, "c": 14.026, "alpha": 80.3, "beta": 85.1, "gamma": 68.34}, "sites": [["N", "2i", 0.1254, 0.0546, 0.3532], ["N", "2i", 0.1334, 0.8937, 0.1999], ["H", "2i", 0.0838, 0.3628, 0.7483], ["H", "2i", 0.0237, 0.6807, 0.4703], ["H", "2i", 0.1324, 0.5557, 0.2982], ["H", "2i", 0.1405, 0.0306, 0.7876], ["H", "2i", 0.1253, 0.1378, 0.018], ["H", "2i", 0.0623, 0.4112, 0.2406], ["H", "2i", 0.1531, 0.3769, 0.0832], ["H", "2i", 0.2568, 0.1869, 0.5907], ["H", "2i", 0.3245, 0.5071, 0.8347], ["H", "2i", 0.2518, 0.3691, 0.4926], ["H", "2i", 0.3149, 0.8101, 0.6718], ["H", "2i", 0.3201, 0.0408, 0.9486], ["H", "2i", 0.3096, 0.6496, 0.5322], ["H", "2i", 0.2023, 0.3749, 0.8976], ["H", "2i", 0.3305, 0.7689, 0.8977], ["H", "2i", 0.3317, 0.0387, 0.0742], ["H", "2i", 0.4536, 0.1844, 0.525], ["H", "2i", 0.4248, 0.3192, 0.9245], ["Zn", "2i", 0.3369, 0.8855, 0.2818], ["C", "2i", 0.019, 0.0274, 0.7619], ["C", "2i", 0.0312, 0.928, 0.6809], ["C", "2i", 0.0278, 0.7474, 0.5311], ["C", "2i", 0.0549, 0.553, 0.2388], ["C", "2i", 0.1288, 0.1433, 0.4254], ["C", "2i", 0.127, 0.6179, 0.1431], ["C", "2i", 0.1582, 0.7847, 0.1253], ["C", "2i", 0.1915, 0.8218, 0.6426], ["C", "2i", 0.1876, 0.7315, 0.5657], ["C", "2i", 0.173, 0.508, 0.0697], ["C", "2i", 0.2294, 0.8418, 0.0367], ["C", "2i", 0.2536, 0.0241, 0.0184], ["C", "2i", 0.2461, 0.5592, 0.981], ["C", "2i", 0.2712, 0.7276, 0.9656], ["C", "2i", 0.312, 0.222, 0.5197], ["C", "2i", 0.3013, 0.4345, 0.905], ["O", "2i", 0.2914, 0.1145, 0.4514], ["Cl", "2i", 0.4344, 0.5953, 0.3544], ["Cl", "2i", 0.4709, -0.0164, 0.7712]], "relaxed_in": "r²SCAN+rVV10", "starting_structure": "a measured one from the Crystallography Open Database"}, "ground_state": {"method": "r²SCAN+rVV10", "program": "dft", "energy_above_hull_meV_per_atom": 174, "magnetic_order": "none"}, "notes_on_the_results": {"notes": ["Without the coupling, neither edge is a threefold level that lies clear of the other bands, so no split-off energy is given.", "The remaining notes are on the crystal's structure and ground state.", "The crystal's relaxation moved far from the starting structure.", "Its volume ends 8% smaller and its cell's c ends 7% shorter than in the measured structure from which it began. The calculation leaves out thermal and zero-point expansion.", "In our tests on crystals of molecules, so narrow a gap in r²SCAN+rVV10 was typically 25 to 40% narrower than HSE06's, which may itself be too narrow."]}, "run_times": {"this_property": ["r²SCAN single point, 2 runs (80 atoms): 8 s (12 k-points) and 35 s (60 k-points) on 16 vCPUs (Intel Xeon).", "r²SCAN single point with band energies, 3 runs (80 atoms, 12 k-points): from 20 s (bands at 15 k-points) to 73 s (bands at 65 k-points) on 16 vCPUs (Intel Xeon), summing to 2.2 min.", "r²SCAN+SOC single point with band energies (80 atoms, 12 k-points, with a search for the band edges over many further k-points): 71 s on 16 vCPUs (Intel Xeon).", "Together these used 66 vCPU-minutes."]}}